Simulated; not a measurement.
{"formula": "GaTeF", "space_group": "Pm", "property": "refractive index and optical absorption", "method": {"name": "r²SCAN+rVV10 by independent particles, moved to HSE06's gap, without excitons, local fields, phonons or spin–orbit coupling", "program": "dft", "known_error": "In our tests on 54 crystals with direct gaps over 1.2 eV, it missed the refractive index measured below the gap by 3% on average, while Abbe numbers were about a quarter too high, and absorption near the edge was often only half the measured."}, "notes": ["Local fields would lower the index and the absorption most for light polarised perpendicular to its layers. In our tests on four layered semiconductors, that index less the one within the layers was 0.2 to 0.6 too high, so a large birefringence may be half the real one, and a small one many times too small or of the wrong sign. If p, d or f levels of Te form a band edge, spin–orbit coupling mixes them, which can shrink the spread between polarisations.", "The onsets share the error of HSE06's gap. In our tests on 150 semiconductors to which it gave 1 to 4 eV, HSE06 missed the measured gap by 0.3 eV on average, and was up to about 1 eV too narrow in ionic ones.", "Coordinates of k are in the reciprocal axes of the conventional cell.", "The remaining notes are on the crystal's structure and ground state.", "The gap in r²SCAN+rVV10 is typically 20 to 30% too narrow, by our tests.", "With spin–orbit coupling a gap in r²SCAN+rVV10 is usually too narrow, so it needn't be nearer the real one than the gap without."], "caution": "Some of these results are doubtful; see the notes after them.", "values": {"refractive_index_at_long_wavelengths": 2.47, "electronic_permittivity": 6.12, "refractive_index_at_589_nm": 2.67, "refractive_index_at_589_nm_by_polarisation": {"at 6° from a": 2.33, "nearly perpendicular to the ab plane": 2.73, "along b": 2.92}, "birefringence_at_long_wavelengths": 0.452, "birefringence_at_589_nm": 0.589, "abbe_number": 9.5, "onset_of_direct_absorption_at_1_per_μm_eV": 2.97, "onset_above_band_gap_eV": 0.09, "onset_of_direct_absorption_at_10_per_μm_eV": 3.58, "direct_absorption_at_589_nm_per_μm": 0, "efficiency_of_an_ideal_solar_cell_0.5_μm_thick_by_direct_absorption_percent": 4.6}, "structure": {"cell": {"a": 5.238, "b": 4.129, "c": 6.545, "beta": 105.33}, "sites": [["Ga", "1a", 0, 0, 0], ["Ga", "1b", 0.1374, 0.5, 0.5249], ["Te", "1a", 0.8468, 0, 0.3501], ["Te", "1b", 0.2873, 0.5, 0.9383], ["F", "1a", 0.6996, 0, 0.7894], ["F", "1b", 0.4294, 0.5, 0.433]], "relaxed_in": "r²SCAN+rVV10", "starting_structure": "a calculated one from the Alexandria database"}, "ground_state": {"method": "r²SCAN+rVV10", "program": "dft", "energy_above_hull_meV_per_atom": 112, "magnetic_order": "none"}, "notes_on_the_results": {"notes": ["Every transition is moved up by 0.46 eV, which makes the least direct gap 2.92 eV, as in HSE06. The band gap in HSE06 is 2.88 eV, and without phonons nothing is absorbed between the two.", "The transition across r²SCAN+rVV10's least direct gap, at a point near k = (0.07, 0, 0.01), is allowed: its Kane energy 2|p|²/m is 1.26 eV, as a mean over polarisations.", "Some polarisation reaches 1 per μm at 2.92 eV, and at 3.35 eV all of them do, a spread of 0.43 eV. The first polarisation lies along b and the last at 35° from a, 90° apart.", "Up to 10 eV, the mean ε₂, smoothed by 0.1 eV, has peaks of 14 at 4.6 eV and 7.1 at 7.1 eV.", "Sunlight (AM1.5G) offers 2.5 mA/cm² above the band gap of 2.88 eV, of which a film 500 nm thick on a mirror, with no reflection at its front, absorbs 1.9. With only the radiative loss of a perfect absorber with that gap, a film's efficiency would be 4.6%.", "Spin–orbit coupling, which is left out, narrows the least direct gap by 0.25 eV, and may move the onsets by as much. The Abbe number would be lower, with the edge so near to blue light.", "The remaining notes are on the crystal's structure and ground state.", "The crystal's relaxation moved far from the starting structure."]}, "run_times": {"this_property": ["HSE06 single point with band energies (6 atoms, 72 k-points, bands at 6 k-points): 16 s on 16 vCPUs (AMD EPYC).", "r²SCAN+rVV10 single point with independent-particle optics (6 atoms, 120 k-points, 60-point k-mesh for the optics, 63 bands, k·p interpolation between the k-points): 35 s on 4 vCPUs (AMD EPYC).", "r²SCAN+rVV10 single point with independent-particle optics (6 atoms, 120 k-points, 1 k-point for the optics, 11 empty bands): 21 s on 4 vCPUs (AMD EPYC).", "Together these used 8.0 vCPU-minutes."]}}